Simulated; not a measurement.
{"formula": "TaVMoIr", "space_group": "F-43m", "property": "magnetic moments under pressure", "method": {"name": "r²SCAN, from cells of slightly less and more volume with the shape and atoms relaxed, at 0 K", "program": "dft", "known_error": "In our tests of r²SCAN on three strongly magnetic metals, the net moment's fall with pressure was within 12% of the measured one in two of them, but three times too small in YFe₂, and in 29 crystals whose d ln m/d ln V was 1 or more, another meta-GGA found no magnetic order in half, and typically differed by a factor of two in the rest."}, "notes": ["The values leave out spin–orbit coupling.", "The remaining notes are on the crystal's structure and ground state.", "r²SCAN can give a metal moments that are too large, or that the real one lacks, and can choose the wrong order."], "values": {"log_moment_slope_with_log_volume": 5.86, "hydrostatic_bulk_modulus_GPa": 253}, "structure": {"cell": {"a": 6.242}, "sites": [["Ta", "4a", 0, 0, 0], ["V", "4b", 0.5, 0.5, 0.5], ["Mo", "4c", 0.25, 0.25, 0.25], ["Ir", "4d", 0.75, 0.75, 0.75]], "relaxed_in": "r²SCAN", "starting_structure": "a calculated one from the Alexandria database"}, "ground_state": {"method": "r²SCAN", "program": "dft", "energy_above_hull_meV_per_atom": 72, "magnetic_order": "ferromagnetic"}, "notes_on_the_results": {"notes": ["With 2% less and more volume (steps of 0.02 in ln V), and the shape and atoms relaxed, in the same magnetic order, the pressure changes by +5.28 and −4.84 GPa, which is a bulk modulus of 253 GPa.", "The integral of the spin density's size, which is 0.33 μB per atom, changes by −12.07% when squeezed and by +11.38% when stretched, so d ln m/d ln V is 5.86. The net moment changes by −0.060 and +0.046 μB per formula unit."]}, "run_times": {"this_property": ["r²SCAN relaxation in a fixed cell, 3 runs (4 atoms, 15×15×15 k-mesh, spin-polarised, 1 step): 11 to 14 s each on 16 vCPUs (Intel Xeon), summing to 39 s."]}}